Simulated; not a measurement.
{"material": "amorphous Ga₀.₆Ti₀.₄O₁.₇ on GaN", "family": "amorphous insulators on GaN and silicon carbide", "design": {"channel": "GaN", "host": "Ga", "guest": "Ti", "share": 0.4, "nitrogen": 0}, "what": "one cell of amorphous Ga₀.₆Ti₀.₄O₁.₇", "formula": "Ga26Ti17O73", "method": "Quenched from the melt with the learned potential PET-MAD, which also gave the vibrations, and relaxed with its cell in r²SCAN (our DFT code). The gap with vibrations is from one snapshot, so its difference from the gap at rest is noisy. A gap is at Γ. It passes over one filled level for every 20 anions, and up to as many empty ones that are spread over fewer than ten atoms. The optical permittivity is from r²SCAN in VASP.", "check_against_measurements": {"summary": "Barriers for holes were compared with 18 photoemission values from three groups, mostly of simple oxides on GaN. A change of insulator within one group's values was 0.63 eV off, against 1.03 eV for predicting no change, but among the metal oxides alone it was hardly better than predicting no change. Barriers for electrons failed the same check (1.6 eV off, no better than no change), and oxynitrides, the interface's own dipole and the other properties are unchecked.", "properties": {"barrier for holes": {"bar": "missed, with an error in a change of 0.63 eV, where 0.5 was allowed and predicting no change gives 1.03", "least_change_taken_as_resolved": "0.65 eV"}}, "failed": {"barrier for electrons": "an error in a change of 1.63 eV, against a bar of 0.50 and 1.60 for predicting no change"}}, "known_limit": "Against 12 measured cases on GaN and SiC, ten of this method's conduction edges were within about 0.8 eV, as often high as low. MgO's was about 3 eV too low, and that of an oxide of Al and Ti 1.5 eV too high. So a change in the barrier for electrons between insulators was no better than predicting none.", "caveats": ["By our own rule, a cell is partly crystallised if its cations' strongest Bragg peak is over half a perfect crystal's. Glassy ones have 0.15 to 0.4 of it, and some lie between.", "The hybrid's gaps of these glasses can miss those of real films by about 2 eV either way. Silica's is 9.9 eV against a measured 8.9 (Afanas'ev and Stesmans, 2000), and MgO's barriers on GaN are 2.3 eV for holes and 0.1 for electrons, against a measured 1.2 and 2.8 (Supardan and colleagues, 2019)."], "quench_ps": 15.0, "partly_crystallised": false, "density_g_cm3": 4.19, "optical_permittivity_zz": 3.73, "gap_ev": {"r2scan": 3.551, "hse06": 4.663, "dielectric_dependent_pbe0": 5.606, "dielectric_dependent_pbe0_with_vibrations": 5.383}, "cations": {"Ga": {"anions_around": 4.385, "median_bond_angstrom": 1.872}, "Ti": {"anions_around": 5.235, "median_bond_angstrom": 1.928}}, "largest_force_left_ev_angstrom": 0.043, "structure_from_learned_potential": {"lattice_angstrom": [[11.491, 0.0, 0.0], [0.0, 11.491, 0.0], [0.0, 0.0, 11.491]], "sites_fractional": [["O", 0.4596, 0.6329, 0.6182], ["O", 0.6799, 0.2522, 0.8136], ["O", 0.7109, 0.1131, 0.6064], ["O", 0.6786, 0.9612, 0.3935], ["O", 0.6365, 0.3181, 0.2928], ["O", 0.8652, 0.514, 0.45], ["O", 0.6392, 0.9503, 0.8147], ["Ti", 0.1714, 0.6605, 0.5254], ["O", 0.7523, 0.3337, 0.5927], ["O", 0.8634, 0.094, 0.441], ["O", 0.2504, 0.8076, 0.5269], ["O", 0.5338, 0.2822, 0.54], ["O", 0.7058, 0.115, 0.1968], ["O", 0.4273, 0.8317, 0.0194], ["Ga", 0.2979, 0.1991, 0.4481], ["O", 0.784, 0.4953, 0.8916], ["Ti", 0.3404, 0.8249, 0.8927], ["Ga", 0.1591, 0.0018, 0.8533], ["O", 0.913, 0.6608, 0.2796], ["O", 0.798, 0.0719, 0.9205], ["O", 0.3519, 0.2408, 0.8949], ["Ti", 0.1357, 0.4997, 0.0804], ["Ti", 0.4112, 0.1745, 0.0274], ["Ga", 0.7804, 0.6868, 0.1905], ["Ti", 0.862, 0.2114, 0.5456], ["O", 0.2903, 0.0393, 0.4058], ["Ga", 0.4392, 0.4514, 0.1293], ["O", 0.2931, 0.6197, 0.4203], ["O", 0.8631, 0.9015, 0.6128], ["Ga", 0.838, 0.5997, 0.7757], ["Ga", 0.934, 0.1351, 0.9714], ["Ga", 0.3391, 0.1305, 0.7497], ["O", 0.075, 0.0601, 0.9901], ["O", 0.2023, 0.5945, 0.6696], ["Ti", 0.7339, 0.9641, 0.2345], ["O", 0.1715, 0.157, 0.7954], ["Ga", 0.8969, 0.6829, 0.4381], ["O", 0.9415, 0.4984, 0.6861], ["O", 0.5452, 0.5386, 0.0595], ["O", 0.3262, 0.0021, 0.8602], ["Ti", 0.5136, 0.9464, 0.6961], ["O", 0.9552, 0.1421, 0.6633], ["Ga", 0.051, 0.2459, 0.7476], ["O", 0.5382, 0.0794, 0.9959], ["O", 0.7146, 0.5835, 0.6595], ["Ga", 0.0472, 0.7504, 0.94], ["O", 0.4997, 0.7176, 0.3979], ["O", 0.4631, 0.2894, 0.1043], ["O", 0.99, 0.6569, 0.822], ["Ti", 0.7686, 0.8267, 0.9452], ["Ga", 0.5298, 0.9306, 0.0798], ["Ga", 0.2777, 0.3771, 0.6286], ["Ga", 0.7941, 0.3361, 0.8917], ["O", 0.8858, 0.9478, 0.2554], ["O", 0.3064, 0.4653, 0.0384], ["O", 0.418, 0.4494, 0.2931], ["O", 0.1698, 0.851, 0.9148], ["Ti", 0.7506, 0.264, 0.1833], ["O", 0.7482, 0.7253, 0.4693], ["O", 0.5329, 0.5973, 0.8218], ["Ga", 0.9844, 0.0383, 0.3476], ["Ga", 0.0076, 0.2868, 0.1921], ["O", 0.3027, 0.2178, 0.6093], ["O", 0.43, 0.2043, 0.3515], ["O", 0.1323, 0.4478, 0.8987], ["O", 0.0934, 0.6426, 0.047], ["Ga", 0.7468, 0.9722, 0.539], ["Ga", 0.2828, 0.3882, 0.9029], ["O", 0.5869, 0.4905, 0.4536], ["O", 0.3054, 0.6764, 0.8656], ["O", 0.7236, 0.3404, 0.0413], ["O", 0.5079, 0.9659, 0.2319], ["O", 0.1185, 0.3728, 0.6695], ["Ti", 0.6213, 0.2316, 0.6519], ["O", 0.3582, 0.431, 0.5026], ["Ga", 0.0833, 0.5317, 0.7694], ["O", 0.3127, 0.0907, 0.1364], ["Ti", 0.4466, 0.586, 0.4673], ["O", 0.8693, 0.324, 0.2846], ["O", 0.7502, 0.5279, 0.1923], ["Ti", 0.5178, 0.345, 0.3825], ["O", 0.0749, 0.9907, 0.4738], ["O", 0.3651, 0.9955, 0.6326], ["O", 0.2013, 0.5126, 0.2257], ["Ti", 0.5973, 0.6878, 0.7273], ["O", 0.602, 0.8785, 0.5842], ["Ti", 0.245, 0.4588, 0.3627], ["O", 0.7382, 0.7358, 0.8106], ["O", 0.9957, 0.4496, 0.1575], ["Ga", 0.7242, 0.4844, 0.5351], ["O", 0.8958, 0.2054, 0.1057], ["Ga", 0.1566, 0.1301, 0.1155], ["O", 0.9185, 0.8483, 0.9558], ["O", 0.7611, 0.6896, 0.0322], ["O", 0.1132, 0.5129, 0.4599], ["O", 0.1304, 0.9542, 0.6909], ["O", 0.6855, 0.7943, 0.2551], ["Ga", 0.8858, 0.4894, 0.2721], ["Ga", 0.3738, 0.5917, 0.7538], ["Ti", 0.6297, 0.8015, 0.4079], ["Ga", 0.3963, 0.0607, 0.2824], ["O", 0.6894, 0.9102, 0.0677], ["Ga", 0.696, 0.516, 0.0348], ["O", 0.0251, 0.7186, 0.5177], ["O", 0.2046, 0.306, 0.3791], ["Ti", 0.2323, 0.9533, 0.5453], ["O", 0.3511, 0.432, 0.7617], ["O", 0.5151, 0.1211, 0.7406], ["O", 0.0684, 0.1333, 0.2523], ["Ti", 0.6515, 0.0933, 0.8745], ["Ga", 0.9969, 0.445, 0.5444], ["O", 0.9401, 0.2664, 0.8681], ["O", 0.1402, 0.2866, 0.0951], ["Ga", 0.9929, 0.9846, 0.616], ["O", 0.9727, 0.2992, 0.4931], ["O", 0.4651, 0.8151, 0.7686]]}, "structure_after_r2scan": {"lattice_angstrom": [[11.272, 0.14, 0.207], [0.14, 11.934, 0.184], [0.207, 0.184, 11.187]], "sites_fractional": [["O", 0.4444, 0.6218, 0.6331], ["O", 0.6708, 0.2492, 0.8169], ["O", 0.714, 0.1202, 0.595], ["O", 0.7003, 0.9569, 0.3863], ["O", 0.6426, 0.3144, 0.2983], ["O", 0.8662, 0.5117, 0.4522], ["O", 0.6424, 0.9475, 0.8177], ["Ti", 0.1746, 0.666, 0.5323], ["O", 0.7509, 0.3306, 0.5913], ["O", 0.8709, 0.1103, 0.4188], ["O", 0.2527, 0.8078, 0.527], ["O", 0.5254, 0.2883, 0.5474], ["O", 0.7165, 0.1125, 0.1926], ["O", 0.4225, 0.837, 0.0295], ["Ga", 0.2863, 0.2077, 0.4413], ["O", 0.7784, 0.4876, 0.893], ["Ti", 0.3371, 0.8191, 0.9009], ["Ga", 0.1569, 0.9933, 0.8476], ["O", 0.9237, 0.6507, 0.2774], ["O", 0.7981, 0.0821, 0.9258], ["O", 0.3424, 0.2287, 0.8926], ["Ti", 0.1408, 0.5345, 0.0844], ["Ti", 0.4165, 0.1825, 0.0273], ["Ga", 0.7963, 0.6844, 0.1808], ["Ti", 0.8651, 0.2147, 0.5295], ["O", 0.2849, 0.0521, 0.407], ["Ga", 0.4345, 0.4516, 0.1219], ["O", 0.2996, 0.6228, 0.4223], ["O", 0.855, 0.9104, 0.6202], ["Ga", 0.825, 0.5995, 0.7768], ["Ga", 0.938, 0.1371, 0.9698], ["Ga", 0.3362, 0.126, 0.7472], ["O", 0.0751, 0.0504, 0.9913], ["O", 0.1953, 0.5976, 0.6832], ["Ti", 0.7483, 0.9636, 0.2219], ["O", 0.1652, 0.1447, 0.7885], ["Ga", 0.9024, 0.6737, 0.4378], ["O", 0.9355, 0.5004, 0.6903], ["O", 0.5491, 0.5433, 0.0758], ["O", 0.327, 0.9907, 0.8553], ["Ti", 0.5066, 0.9434, 0.7034], ["O", 0.9546, 0.1387, 0.6504], ["Ga", 0.0484, 0.2369, 0.7317], ["O", 0.5383, 0.0784, 0.9995], ["O", 0.7013, 0.5727, 0.6625], ["Ga", 0.0307, 0.7584, 0.9275], ["O", 0.5138, 0.7167, 0.4155], ["O", 0.4672, 0.2979, 0.0941], ["O", 0.9745, 0.6575, 0.8223], ["Ti", 0.7592, 0.8292, 0.9284], ["Ga", 0.5254, 0.9316, 0.0856], ["Ga", 0.2818, 0.3724, 0.6377], ["Ga", 0.7873, 0.3322, 0.8866], ["O", 0.9048, 0.9562, 0.2338], ["O", 0.2995, 0.4642, 0.0354], ["O", 0.4165, 0.445, 0.2898], ["O", 0.1634, 0.8467, 0.9086], ["Ti", 0.7609, 0.2573, 0.1898], ["O", 0.7562, 0.7294, 0.4798], ["O", 0.5176, 0.5788, 0.8385], ["Ga", 0.9928, 0.0409, 0.3337], ["Ga", 0.0278, 0.2889, 0.1854], ["O", 0.2991, 0.2203, 0.6064], ["O", 0.4313, 0.2086, 0.3514], ["O", 0.1141, 0.4625, 0.9185], ["O", 0.0707, 0.6646, 0.0524], ["Ga", 0.7385, 0.9775, 0.5416], ["Ga", 0.2445, 0.3605, 0.9312], ["O", 0.5858, 0.4871, 0.4519], ["O", 0.3031, 0.6753, 0.8868], ["O", 0.7244, 0.3353, 0.0471], ["O", 0.5127, 0.9639, 0.2431], ["O", 0.116, 0.3703, 0.6756], ["Ti", 0.6198, 0.231, 0.6522], ["O", 0.3553, 0.4344, 0.5049], ["Ga", 0.0701, 0.5328, 0.7792], ["O", 0.3248, 0.0913, 0.1379], ["Ti", 0.4504, 0.5883, 0.476], ["O", 0.8785, 0.3248, 0.2837], ["O", 0.7666, 0.5309, 0.186], ["Ti", 0.5145, 0.3469, 0.3849], ["O", 0.0728, 0.9822, 0.4647], ["O", 0.363, 0.9951, 0.6289], ["O", 0.2137, 0.549, 0.2259], ["Ti", 0.578, 0.6695, 0.7376], ["O", 0.5952, 0.895, 0.5786], ["Ti", 0.2473, 0.471, 0.3619], ["O", 0.7195, 0.7279, 0.8046], ["O", 0.0244, 0.4456, 0.1693], ["Ga", 0.7212, 0.4782, 0.5384], ["O", 0.9126, 0.2123, 0.1053], ["Ga", 0.1665, 0.119, 0.1024], ["O", 0.9097, 0.8658, 0.9168], ["O", 0.7786, 0.7023, 0.0221], ["O", 0.1157, 0.5214, 0.4665], ["O", 0.1265, 0.9516, 0.6861], ["O", 0.7046, 0.7932, 0.2532], ["Ga", 0.8949, 0.4834, 0.2754], ["Ga", 0.3534, 0.5745, 0.7778], ["Ti", 0.642, 0.8038, 0.4075], ["Ga", 0.4054, 0.0677, 0.2892], ["O", 0.6887, 0.9124, 0.0614], ["Ga", 0.6964, 0.4985, 0.0435], ["O", 0.0251, 0.7186, 0.5195], ["O", 0.2045, 0.3224, 0.367], ["Ti", 0.2316, 0.9503, 0.5414], ["O", 0.329, 0.4224, 0.7818], ["O", 0.515, 0.1143, 0.7387], ["O", 0.0869, 0.1417, 0.248], ["Ti", 0.6533, 0.0886, 0.8736], ["Ga", 0.0021, 0.4435, 0.5514], ["O", 0.9368, 0.2632, 0.8587], ["O", 0.1596, 0.2698, 0.0609], ["Ga", 0.9872, 0.9854, 0.612], ["O", 0.9818, 0.3057, 0.4969], ["O", 0.4661, 0.8068, 0.7734]]}, "run_times": ["r²SCAN and HSE06 on the channel's crystal in our DFT code (4 atoms): 11 s on 16 vCPUs (Intel Xeon).", "melt, quench and vibrations of the glass with PET-MAD, 6 runs (116 atoms): 2,229 to 3,043 s each on 4 vCPUs (AMD EPYC).", "r²SCAN relaxation of the glass in our DFT code, 6 runs (116 atoms): 221 to 448 s each on 16 vCPUs (AMD EPYC).", "levels of the glass in our DFT code, once with HSE06 and twice with dielectric-dependent PBE0, 6 runs (116 atoms): 527 to 951 s each on 16 vCPUs (AMD EPYC, Intel Xeon).", "melt and quench of the insulator on the channel with PET-MAD, 10 runs (293 atoms): 1,078 to 2,551 s each on 16 vCPUs (AMD EPYC, Intel Xeon).", "r²SCAN relaxation of the stack in our DFT code, 10 runs (383 atoms): 368 to 882 s each on 16 vCPUs (AMD EPYC, Intel Xeon)."]}